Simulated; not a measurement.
{"formula": "BaIn4Ga2", "space_group": "Cmmm", "property": "relaxed structure and formation energy", "method": {"name": "r²SCAN", "program": "dft", "known_error": "On alloys and other crystals with few anions or none in our tests, it missed measured formation enthalpies by 0.05 eV per atom and volumes by 1.5% on average. Its competing phases and elements may have used any of our builds. Put on one zero, their energies agreed within 0.13 meV per atom in nine of ten, but about one magnetic run in fifty ended in another state."}, "notes": ["DFT took every step of the relaxation. No distortion of lower symmetry was looked for, except any that an order of spins or orbitals brings, so the crystal may be unstable against one.", "The hull is built from a list of measured and predicted phases of these elements, in the same method. Most of those were relaxed by a learned potential and then loosely by DFT, which in a few left the potential's cell as it was.", "The states at the Fermi level are averaged over about 0.1 eV.", "A label such as In1 counts that element's sites, in the structure's order.", "The formation energy is relative to bcc Ba, tetragonal In and α-Ga.", "Our list of phases has no other structure of this formula, so none was compared."], "structure": {"cell": {"a": 4.861, "b": 15.341, "c": 4.978}, "sites": [["Ba", "2a", 0, 0, 0], ["In", "4i", 0, 0.3135, 0], ["In", "4j", 0, 0.1812, 0.5], ["Ga", "4j", 0, 0.415, 0.5]], "relaxed_in": "r²SCAN", "before_relaxation": {"source": "a calculated one from the Alexandria database", "space_group": "Cmmm", "cell": {"a": 4.711, "b": 15.867, "c": 5.144}, "sites": [["Ba", "2a", 0, 0, 0], ["In", "4i", 0, 0.3169, 0], ["In", "4j", 0, 0.1833, 0.5], ["Ga", "4j", 0, 0.4174, 0.5]]}}, "values": {"formation_energy_eV_per_atom": -0.298, "energy_above_hull_meV_per_atom": 71, "cohesive_energy_eV_per_atom": 2.77, "band_gap_eV": 0.0, "states_at_fermi_level_per_eV_per_atom": 0.41, "unenhanced_sommerfeld_coefficient_mJ_per_K2_per_mol_of_atoms": 0.96, "density_g_per_cm3": 6.59, "volume_Å3_per_atom": 26.51, "magnetic_order": "none", "dimensions_of_bonding": 3, "is_polar": false, "nearest_neighbours_Å": {"Ga–Ga": 2.61, "In–Ga": 2.84, "Ba–Ga": 3.72}, "neighbours": {"Ba": "8 Ga at 3.72 Å and 8 In (4 at 3.73 and 4 at 3.75 Å)", "In1": "2 Ga at 2.94 Å, 8 In (2 at 3.12, 2 at 3.21 and 4 at 3.48 Å) and 2 Ba at 3.75 Å [distorted cuboctahedron]", "In2": "2 Ga at 2.84 Å (117° apart), 8 In (2 at 3.21, 2 at 3.22 and 4 at 3.48 Å) and 2 Ba at 3.73 Å [1 more Ga at 3.59 Å]", "Ga": "1 Ga at 2.61 Å, 4 In (2 at 2.84 and 2 at 2.94 Å) and 4 Ba at 3.72 Å [1 more In at 3.59 Å]"}, "lowest_mixture_of_other_formulas": [{"formula": "BaIn7", "space_group": "P4/mmm", "share_of_atoms": 0.653, "formation_energy_eV_per_atom": -0.326, "structure_is_by_analogy": true}, {"formula": "BaGa4", "space_group": "I4/mmm", "share_of_atoms": 0.306, "formation_energy_eV_per_atom": -0.509, "structure_is_from": "the Materials Project"}, {"formula": "Ga", "share_of_atoms": 0.041}], "energy_above_that_mixture_meV_per_atom": 71}, "notes_on_the_results": {"notes": ["No moments survive from a start with parallel spins."]}, "run_times": {"relaxation_and_ground_state": ["The learned potential PET-MAD, first guess at the structure, which DFT may not use (7 atoms): 14 s on 4 vCPUs (Intel Xeon).", "r²SCAN single point, 8 runs (7 atoms): from 5 s (200 k-points, light settings) to 10 s (480 k-points) on 4 vCPUs (AMD EPYC), summing to 56 s.", "r²SCAN relaxation, 4 runs (7 atoms): from 8 s (216 k-points, 6 steps) to 17 s (224 k-points, 13 steps) on 16 vCPUs (AMD EPYC), summing to 51 s.", "r²SCAN relaxation (7 atoms, 72 k-points, 4 steps): 6 s on 4 vCPUs (AMD EPYC).", "r²SCAN single point with band energies (7 atoms, 240 k-points, bands at 238 k-points): 8 s on 16 vCPUs (AMD EPYC).", "Together these used 21 vCPU-minutes."]}}